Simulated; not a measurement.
{"material": "amorphous Ge₄₄Sb₁₄Se₂₉Te₁₃", "nominal_atomic_percent": {"Ge": 44.0, "Sb": 14.0, "Se": 29.0, "Te": 13.0}, "how_its_cells_were_made": "A learned potential (a NEP) cooled 6 melts of about 100 atoms (starting temperature 1200 K) at 0.7 K/ps, under 0.3 GPa, and another, PET-MAD, annealed them. VASP, in r²SCAN+rVV10 without spin, then relaxed each glass's atoms and volume at 0 K. The melts were cooled under a load, which was chosen to bring six trial glasses near their measured densities. So fast a quench leaves more disorder than a real glass has, and the composition may really crystallise or unmix.", "cell": "Number 6 of 6. One cell's values scatter about the glass's.", "atoms_in_the_cell": {"Ge": 44, "Sb": 14, "Se": 29, "Te": 13}, "structure": {"method": "A learned potential's quench, last relaxed in r²SCAN+rVV10 by our DFT code.", "cubic_cell_side_angstrom": 14.185, "positions_angstrom": {"Ge": [[6.87, 8.21, 6.41], [0.7, 7.01, 1.52], [5.52, 1.83, 8.74], [12.74, 3.49, 8.03], [6.75, 10.38, 0.18], [9.8, 8.69, 11.28], [4.73, 11.54, 13.43], [13.86, 0.43, 10.42], [5.16, 2.35, 12.56], [4.25, 14.08, 6.16], [12.34, 1.69, 4.85], [8.91, 11.46, 13.77], [8.92, 0.79, 5.7], [8.93, 3.69, 7.84], [11.08, 6.84, 8.43], [7.22, 10.3, 2.6], [5.84, 13.85, 2.64], [1.55, 12.69, 0.52], [9.61, 3.3, 12.9], [1.42, 10.51, 8.19], [1.59, 13.85, 3.25], [3.74, 8.45, 11.83], [11.97, 5.75, 13.99], [7.91, 12.58, 3.2], [13.26, 9.44, 7.52], [5.2, 13.69, 0.29], [12.75, 13.96, 6.34], [1.93, 4.87, 1.37], [4.62, 7.96, 8.38], [4.5, 4.98, 9.87], [13.67, 1.19, 8.11], [4.65, 11.52, 10.86], [6.83, 0.52, 13.01], [9.86, 12.47, 1.63], [6.04, 13.38, 9.55], [1.44, 3.37, 3.28], [1.79, 4.14, 7.2], [8.58, 13.24, 12.12], [8.51, 7.15, 1.01], [0.71, 13.02, 5.54], [6.84, 5.33, 10.87], [0.54, 1.73, 13.45], [11.59, 11.68, 5.72], [9.21, 8.89, 2.63]], "Sb": [[11.4, 10.34, 2.3], [9.65, 6.46, 12.9], [13.91, 5.88, 12.12], [11.99, 12.74, 10.79], [3.53, 6.92, 4.22], [8.54, 12.33, 5.8], [9.34, 7.91, 5.08], [11.75, 14.16, 0.66], [12.02, 7.42, 5.97], [5.55, 2.36, 2.75], [13.16, 12.13, 13.33], [10.64, 0.66, 12.25], [8.66, 5.11, 4.64], [11.19, 10.03, 13.59]], "Se": [[12.08, 3.89, 5.77], [3.78, 2.65, 10.52], [5.9, 4.52, 13.04], [13.27, 2.45, 11.55], [11.36, 10.9, 8.02], [13.69, 2.03, 2.84], [7.49, 3.05, 9.9], [3.0, 9.08, 7.01], [0.2, 11.94, 2.41], [2.88, 6.8, 10.09], [9.8, 1.35, 7.83], [11.43, 3.51, 0.37], [2.89, 10.61, 0.41], [8.07, 5.09, 2.11], [0.23, 5.1, 8.68], [1.65, 1.78, 7.23], [1.7, 4.11, 13.32], [10.23, 1.37, 3.77], [8.2, 12.39, 9.93], [3.77, 1.49, 0.24], [3.34, 2.26, 4.27], [1.67, 8.45, 3.12], [12.56, 6.69, 1.97], [2.29, 12.86, 7.43], [13.97, 10.68, 5.36], [4.11, 4.57, 7.49], [6.45, 5.83, 5.81], [5.7, 9.38, 10.26], [10.97, 4.49, 9.33]], "Te": [[6.29, 7.9, 13.92], [1.03, 5.34, 4.97], [5.94, 12.14, 7.16], [3.97, 12.54, 3.92], [0.86, 8.13, 13.35], [6.76, 2.24, 5.49], [12.36, 8.04, 10.43], [2.16, 10.55, 10.81], [8.27, 1.77, 0.58], [5.48, 9.3, 4.23], [1.9, 0.04, 11.68], [4.34, 5.58, 1.88], [8.65, 7.44, 9.0]]}}, "density": {"method": "The volume that VASP's r²SCAN+rVV10 gave after the learned potential's quench.", "known_error": "It was about 4% under the measured density in 32 chalcogenide glasses and films.", "g_per_cm3": 5.15}, "thermal_conductivity": {"method": "Calculated by the harmonic theory of Allen and Feldman, in r²SCAN+rVV10 without spin, by our plane-wave PAW DFT code. That relaxed the cell's atoms again at its volume, to 0.003 eV/Å, and found its force constants by perturbation theory, at 300 eV and Γ. They were interpolated to 4×4×4 wavevectors. The long-ranged forces of the Born charges are left out in this cell, where the filled and empty levels at that k-point, which may be a defect's, lie within 0.5 eV, and the levels there are smeared by 0.05 eV. A mode's diffusivity sums its couplings to the others by the heat flux, and we gave that sum's delta function a Gaussian's standard deviation of 0.38 meV, which is four spacings of the lower half of the modes. The modes have Bose–Einstein statistics, and the structure is frozen at every temperature. Anharmonicity, the long free paths of sound waves, any electrons' heat and a film's interfaces are left out.", "known_error": "It usually reads low, and it failed its check on changes. For about 35 chalcogenide glasses and films at room temperature, it gave a median of about 0.75 of the measured value, and 0.6 to 1.15 for eight in ten. Most bulk selenides read about 0.7, as did Ge₂Sb₂Te₅, the best-measured film, while one laboratory's films and two Te-rich glasses mostly read high. It followed the changes among bulk Ge–Ga–Se glasses, but among like tellurides it did worse than assuming none. Other temperatures are unchecked, and many such glasses soften or crystallise below 600 K.", "at_300_k_w_per_m_k": 0.171, "along_x_y_and_z_at_300_k_w_per_m_k": [0.175, 0.166, 0.171], "by_temperature_w_per_m_k": {"100 K": 0.157, "150 K": 0.165, "200 K": 0.168, "250 K": 0.17, "300 K": 0.171, "400 K": 0.172, "500 K": 0.172, "600 K": 0.172}}, "run_times": ["r²SCAN+rVV10 relaxation, perturbation theory and Allen–Feldman sums in our DFT code (100 atoms): 854 s on 16 vCPUs (AMD EPYC)."]}